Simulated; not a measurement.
{"material": "amorphous SiO₂/largely crystalline HfO₂ with an oxide layer of 50% Ce and 50% Y", "family": "dipole layers between amorphous silica and largely crystalline hafnia", "design": {"dopant": "Y", "codopant": "Ce", "share": 50}, "added_cations_1e14_per_cm2": {"Ce": 3.63, "Y": 3.63}, "method": "Learned potentials made this structure. NEP89 quenched the two films, and PET-MAD relaxed them, and then, with every mass set to 25 u, melted the middle of the stack at 5000 K, held it at 3200 K for 4.5 ps, cooled it to 1400 K in 9 ps and then to 100 K, and relaxed it. r²SCAN at 500 eV (PAW, Γ point, dipole correction) then relaxed it for up to 12 steps, towards 0.12 eV/Å. Atoms tagged 0 stayed where the potentials put them, and those tagged 2 moved as one body. The undoped stacks' and crystalline oxides' values were calculated beforehand in the DFT code, with the same PAW files. A threshold shift is the vacuum step of a blank, which is the same stack with a layer of HfO₂, less this stack's.", "check_against_measurements": "This method missed its check: for six elements, differences between mean shifts were 0.32 V off, where 0.25 was allowed and predicting no change gives 0.44. That supports a large change's direction, and not its size. The other quantities are unchecked. No measured shift was compared for Ce. Measured with Y alone, in other stacks: −0.14 V for 0.1 nm of its oxide, and −0.22 V for 0.7 nm (Zheng et al., IEEE Transactions on Electron Devices, 2022).", "limits": "There is no silicon channel, gate metal or fixed charge, and the layer was put at the interface by hand. The potentials have no explicit long-range electrostatics. PET-MAD's energies favour large dipoles more than r²SCAN's do, so it probably exaggerates differences between layers. The slab's free faces can set its gap. The melt's height is fixed by an assumed volume for each oxide, which the added thickness mostly repeats.", "note": "This is one small glass. Its step scatters from glass to glass by 0.6 to 1.2 V, depending on the layer, so only the mean of many is a prediction. A state's shares are as the DFT code divides it among the atoms, and another division would give other shares.", "zero_of_the_shifts": "The blank only adds HfO₂ to HfO₂, which should shift nothing, yet its vacuum step lies 0.26 ± 0.05 V from that of the stack with no layer, for an unknown cause. So the zero of these shifts is unsure by about that much, and those from the blank were mostly more negative than the measured ones.", "threshold_shift_of_all_cells_V": {"mean": -0.413, "standard_error": 0.062, "cells": 125, "mean_from_the_stack_with_no_layer": -0.145}, "r2SCAN": {"vacuum_step_hafnia_less_silica_eV": -1.52, "slab_gap_eV": 1.741, "highest_filled_state_shares": {"O": 0.95, "Si": 0.0, "Hf": 0.04, "Ce": 0.01, "Y": 0.0}, "lowest_empty_state_shares": {"O": 0.04, "Si": 0.0, "Hf": 0.0, "Ce": 0.96, "Y": 0.0}, "threshold_shift_V": -0.102, "largest_force_left_eV_per_angstrom": 0.182, "dopants": {"Ce": {"effective_coordination_number": 5.06, "oxygen_bond_angstrom": 2.25, "share_of_its_oxygens_on_Si": 0.4, "share_of_its_oxygens_on_Hf": 0.5}, "Y": {"effective_coordination_number": 5.62, "oxygen_bond_angstrom": 2.273, "share_of_its_oxygens_on_Si": 0.45, "share_of_its_oxygens_on_Hf": 0.59}}, "Si_O_Si_bridges": 41, "oxygens_on_one_Si": 14, "O_O_bonds": 0}, "structure_from_the_learned_potentials": {"cell_angstrom": [10.5, 10.5, 29.0], "elements": "O Si O Si O O O Si Si Si Si O O O O O O O Si O O O O O O O O Si Si O O O Si Si Si Si O O O O O Si O Si Si O O Si O O O Si Si Si O O Si O O O O O O O O O O Si Si O O Si O O O O Hf O Hf O Hf O O O O O O O Hf O O O O Hf O Hf Hf Hf Hf Hf O O O O O O O O Hf Hf O O O O O O O O Hf Hf O O Hf O Hf O O Hf O Hf O Hf O O Hf O Hf O Hf Hf O Hf O O Ce Ce O Y O O O Ce Y O O O O Y Y O O O O O Ce O", "tags": "1110001101110111100011001101110100101100111100011110000000010000010000011221121111111212211212212211222212111121112221121222222221121121221211221111111111111111111111", "positions_angstrom": [[4.94, 4.057, 11.016], [2.006, 1.436, 11.984], [6.664, 2.65, 9.716], [8.991, 2.382, 6.24], [5.299, 9.043, 7.139], [9.316, 6.219, 5.154], [1.913, 2.861, 12.751], [9.654, 1.77, 11.137], [4.609, 7.704, 7.722], [7.764, 6.87, 15.213], [6.503, 3.18, 13.436], [1.834, 9.924, 9.838], [9.418, 9.768, 7.501], [1.019, 8.607, 12.131], [7.184, 5.26, 9.757], [2.01, 7.377, 9.942], [3.937, 5.567, 9.407], [3.86, 3.095, 8.027], [1.38, 1.75, 6.599], [6.755, 5.609, 5.146], [8.318, 6.713, 13.665], [4.566, 7.915, 9.34], [10.026, 8.776, 5.153], [5.055, 3.831, 5.887], [7.174, 3.851, 12.086], [8.699, 1.073, 9.992], [8.08, 2.36, 7.594], [3.556, 6.958, 10.188], [0.352, 4.601, 10.298], [9.476, 2.177, 17.428], [10.437, 7.407, 7.352], [7.081, 3.942, 14.718], [5.292, 5.45, 5.82], [2.692, 6.386, 6.171], [2.569, 0.725, 9.274], [8.342, 5.941, 8.78], [3.693, 6.746, 11.778], [9.802, 5.551, 9.466], [0.071, 2.704, 6.512], [8.96, 0.892, 5.535], [1.811, 4.224, 9.576], [1.147, 8.638, 10.526], [10.022, 3.206, 10.509], [8.146, 0.829, 13.507], [9.948, 10.167, 6.003], [8.339, 5.241, 7.339], [8.464, 3.611, 5.321], [7.546, 1.553, 8.915], [6.636, 1.518, 13.475], [2.83, 0.451, 12.965], [4.868, 3.271, 13.68], [4.161, 2.634, 6.505], [5.199, 0.071, 7.654], [8.218, 5.172, 5.72], [0.951, 0.298, 6.001], [2.693, 2.35, 5.833], [10.4, 7.28, 5.721], [2.547, 5.174, 7.264], [3.906, 0.121, 8.632], [10.191, 8.594, 9.818], [8.208, 7.57, 8.62], [5.4, 6.366, 7.187], [3.919, 6.022, 5.137], [6.625, 0.3, 8.362], [1.715, 1.569, 8.162], [2.838, 1.659, 10.579], [4.995, 1.237, 6.528], [9.597, 8.398, 8.351], [3.162, 4.442, 8.592], [3.12, 7.67, 7.065], [1.366, 6.71, 5.319], [6.496, 4.011, 10.584], [5.059, 1.28, 18.33], [1.791, 9.734, 23.859], [1.792, 6.236, 23.863], [4.173, 9.062, 14.413], [4.449, 4.256, 19.298], [1.79, 2.734, 23.86], [7.813, 9.959, 16.651], [8.669, 0.718, 15.07], [6.494, 1.103, 19.615], [5.836, 5.92, 20.137], [8.178, 2.394, 19.955], [8.753, 5.869, 16.044], [1.651, 8.426, 18.884], [4.196, 4.487, 21.85], [0.803, 4.218, 17.471], [9.446, 4.492, 21.849], [2.942, 7.985, 23.435], [5.996, 9.724, 20.272], [9.534, 4.758, 19.1], [9.45, 7.984, 21.85], [6.013, 10.398, 15.879], [2.939, 0.985, 23.432], [6.717, 0.987, 22.046], [1.434, 9.301, 16.99], [0.356, 9.734, 22.33], [5.607, 6.236, 22.334], [2.861, 7.462, 20.011], [6.391, 7.882, 19.494], [9.443, 0.991, 21.847], [1.471, 4.487, 22.045], [9.483, 9.738, 23.798], [9.481, 2.739, 23.8], [0.67, 6.434, 20.212], [9.484, 6.236, 23.805], [8.006, 0.292, 18.542], [3.322, 10.22, 16.988], [10.023, 8.074, 19.452], [7.763, 4.382, 19.916], [6.721, 4.488, 22.044], [2.837, 2.026, 15.782], [2.546, 7.83, 16.137], [7.293, 4.29, 18.045], [4.193, 0.986, 21.85], [7.044, 6.236, 23.863], [4.234, 9.737, 23.807], [0.374, 2.694, 20.195], [3.21, 1.692, 17.717], [8.188, 0.987, 23.431], [10.363, 9.895, 20.202], [4.234, 6.234, 23.803], [8.193, 7.985, 23.434], [1.476, 7.986, 22.044], [2.939, 4.484, 23.434], [7.04, 2.738, 23.861], [6.724, 7.985, 22.046], [5.603, 2.737, 22.333], [7.042, 9.735, 23.86], [9.833, 1.226, 19.291], [6.695, 8.563, 17.68], [5.604, 9.735, 22.334], [9.917, 8.942, 17.631], [4.384, 7.828, 18.82], [0.354, 2.737, 22.33], [0.593, 6.857, 14.183], [8.191, 4.487, 23.433], [1.468, 0.986, 22.043], [1.106, 4.416, 19.36], [0.356, 6.237, 22.334], [8.993, 1.957, 12.634], [9.2, 4.244, 17.128], [4.198, 7.992, 21.852], [4.23, 2.736, 23.802], [0.394, 1.781, 15.752], [3.299, 4.475, 12.312], [8.242, 7.189, 19.548], [9.778, 8.684, 13.717], [2.837, 3.03, 19.28], [5.771, 3.001, 20.242], [0.659, 5.184, 11.779], [2.534, 7.626, 13.912], [4.742, 8.553, 16.591], [0.505, 0.948, 11.528], [0.687, 9.964, 15.214], [6.173, 6.701, 15.573], [8.264, 8.42, 15.451], [5.134, 4.737, 15.508], [9.842, 5.152, 13.651], [10.045, 3.571, 15.182], [4.448, 3.94, 17.388], [1.182, 0.874, 17.863], [8.303, 9.93, 12.792], [3.452, 5.556, 14.194], [4.302, 0.663, 14.548], [2.922, 5.58, 19.513]]}, "structure_after_r2SCAN": {"cell_angstrom": [10.5, 10.5, 29.0], "elements": "O Si O Si O O O Si Si Si Si O O O O O O O Si O O O O O O O O Si Si O O O Si Si Si Si O O O O O Si O Si Si O O Si O O O Si Si Si O O Si O O O O O O O O O O Si Si O O Si O O O O Hf O Hf O Hf O O O O O O O Hf O O O O Hf O Hf Hf Hf Hf Hf O O O O O O O O Hf Hf O O O O O O O O Hf Hf O O Hf O Hf O O Hf O Hf O Hf O O Hf O Hf O Hf Hf O Hf O O Ce Ce O Y O O O Ce Y O O O O Y Y O O O O O Ce O", "tags": "1110001101110111100011001101110100101100111100011110000000010000010000011221121111111212211212212211222212111121112221121222222221121121221211221111111111111111111111", "positions_angstrom": [[5.043, 4.005, 11.037], [2.031, 1.426, 11.904], [6.828, 2.592, 9.832], [8.991, 2.382, 6.24], [5.299, 9.043, 7.139], [9.316, 6.219, 5.154], [1.914, 2.787, 12.768], [9.713, 1.733, 10.954], [4.609, 7.704, 7.722], [7.736, 6.828, 14.74], [6.616, 3.05, 13.411], [1.84, 9.934, 9.76], [9.418, 9.768, 7.501], [1.1, 8.612, 12.01], [7.228, 5.238, 9.78], [2.056, 7.354, 9.856], [3.956, 5.508, 9.45], [3.86, 3.095, 8.027], [1.38, 1.75, 6.599], [6.755, 5.609, 5.146], [8.267, 6.704, 13.193], [4.599, 7.88, 9.339], [10.026, 8.776, 5.153], [5.055, 3.831, 5.887], [7.272, 3.902, 12.164], [8.853, 0.99, 9.788], [8.08, 2.36, 7.594], [3.585, 6.924, 10.168], [0.395, 4.595, 10.199], [9.251, 1.912, 16.808], [10.437, 7.407, 7.352], [7.219, 3.541, 14.831], [5.292, 5.45, 5.82], [2.692, 6.386, 6.171], [2.582, 0.744, 9.244], [8.342, 5.941, 8.78], [3.706, 6.721, 11.752], [9.82, 5.568, 9.443], [0.071, 2.704, 6.512], [8.96, 0.892, 5.535], [1.795, 4.167, 9.466], [1.203, 8.624, 10.415], [10.051, 3.214, 10.434], [8.091, 0.661, 13.106], [9.948, 10.167, 6.003], [8.339, 5.241, 7.339], [8.464, 3.611, 5.321], [7.59, 1.517, 8.888], [6.614, 1.408, 13.209], [2.881, 0.371, 12.762], [5.009, 3.266, 13.673], [4.161, 2.634, 6.505], [5.199, 0.071, 7.654], [8.218, 5.172, 5.72], [0.951, 0.298, 6.001], [2.693, 2.35, 5.833], [10.4, 7.28, 5.721], [2.547, 5.174, 7.264], [3.906, 0.121, 8.632], [10.215, 8.566, 9.804], [8.208, 7.57, 8.62], [5.4, 6.366, 7.187], [3.919, 6.022, 5.137], [6.625, 0.3, 8.362], [1.715, 1.569, 8.162], [2.854, 1.718, 10.518], [4.995, 1.237, 6.528], [9.597, 8.398, 8.351], [3.162, 4.442, 8.592], [3.12, 7.67, 7.065], [1.366, 6.71, 5.319], [6.598, 3.986, 10.632], [4.992, 1.231, 17.837], [1.662, 9.722, 23.292], [1.664, 6.225, 23.296], [4.204, 8.984, 14.086], [4.206, 4.228, 18.982], [1.661, 2.722, 23.293], [7.921, 9.9, 16.282], [8.747, 0.439, 14.589], [6.407, 1.095, 19.132], [5.657, 5.882, 19.595], [8.043, 2.455, 19.296], [8.729, 5.76, 15.498], [1.493, 8.404, 18.438], [4.068, 4.475, 21.283], [0.725, 3.744, 16.855], [9.317, 4.48, 21.282], [2.813, 7.973, 22.868], [5.857, 9.705, 19.737], [9.343, 4.642, 18.294], [9.321, 7.972, 21.283], [6.06, 10.338, 15.516], [2.81, 0.973, 22.865], [6.588, 0.975, 21.479], [1.436, 9.339, 16.583], [0.227, 9.723, 21.763], [5.478, 6.224, 21.767], [2.734, 7.419, 19.476], [6.289, 7.851, 19.038], [9.314, 0.979, 21.28], [1.342, 4.475, 21.478], [9.354, 9.727, 23.231], [9.352, 2.727, 23.233], [0.444, 6.36, 19.639], [9.355, 6.224, 23.238], [7.929, 0.157, 18.213], [3.31, 10.242, 16.51], [9.857, 8.016, 18.959], [7.606, 4.459, 19.267], [6.592, 4.476, 21.477], [2.779, 2.003, 15.398], [2.562, 7.802, 15.854], [6.961, 4.358, 17.404], [4.064, 0.974, 21.283], [6.915, 6.224, 23.296], [4.105, 9.725, 23.24], [0.188, 2.69, 19.644], [3.134, 1.737, 17.353], [8.059, 0.975, 22.864], [10.252, 9.848, 19.684], [4.105, 6.222, 23.236], [8.064, 7.974, 22.867], [1.347, 7.974, 21.477], [2.81, 4.472, 22.867], [6.911, 2.726, 23.294], [6.595, 7.973, 21.479], [5.474, 2.726, 21.766], [6.913, 9.723, 23.293], [9.725, 1.17, 18.741], [6.716, 8.478, 17.257], [5.475, 9.723, 21.768], [9.794, 8.968, 17.154], [4.296, 7.812, 18.354], [0.225, 2.725, 21.764], [0.537, 6.907, 13.974], [8.062, 4.475, 22.866], [1.339, 0.974, 21.476], [0.886, 4.324, 18.696], [0.227, 6.225, 21.767], [8.918, 1.861, 12.361], [8.814, 3.956, 16.399], [4.069, 7.98, 21.286], [4.101, 2.724, 23.235], [0.502, 1.834, 15.266], [3.383, 4.424, 12.326], [8.104, 6.974, 19.1], [9.754, 8.745, 13.398], [2.66, 2.965, 18.98], [5.651, 2.994, 19.71], [0.818, 5.182, 11.645], [2.503, 7.61, 13.678], [4.769, 8.502, 16.19], [0.54, 0.932, 11.445], [0.772, 9.915, 14.796], [6.17, 6.616, 15.146], [8.232, 8.34, 15.057], [5.267, 4.623, 15.489], [9.848, 5.227, 13.316], [9.911, 3.464, 14.609], [4.176, 3.724, 17.087], [1.118, 0.845, 17.438], [8.212, 9.808, 12.314], [3.495, 5.46, 14.113], [4.346, 0.588, 14.321], [2.69, 5.574, 18.856]]}, "run_times": ["melt and quench of 2 cells with the learned potential PET-MAD, 64 runs (166 atoms): 2,122 to 6,489 s each on 4 vCPUs (AMD EPYC, Intel Xeon).", "r²SCAN relaxation, 128 runs (166 atoms): 437 to 18,633 s each on 16 vCPUs (AMD EPYC, Intel Xeon).", "HSE06 single point, 4 runs (166 atoms): 492 to 839 s each on 16 vCPUs (AMD EPYC)."]}